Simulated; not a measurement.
{"material": "amorphous SiO₂/largely crystalline HfO₂ with an oxide layer of 75% Na and 25% Ga", "family": "dipole layers between amorphous silica and largely crystalline hafnia", "design": {"dopant": "Ga", "codopant": "Na", "share": 75}, "added_cations_1e14_per_cm2": {"Ga": 1.81, "Na": 5.44}, "method": "Learned potentials made this structure. NEP89 quenched the two films, and PET-MAD relaxed them, and then, with every mass set to 25 u, melted the middle of the stack at 5000 K, held it at 3200 K for 4.5 ps, cooled it to 1400 K in 9 ps and then to 100 K, and relaxed it. r²SCAN at 500 eV (PAW, Γ point, dipole correction) then relaxed it for up to 12 steps, towards 0.12 eV/Å. Atoms tagged 0 stayed where the potentials put them, and those tagged 2 moved as one body. The undoped stacks' and crystalline oxides' values were calculated beforehand in the DFT code, with the same PAW files. A threshold shift is the vacuum step of a blank, which is the same stack with a layer of HfO₂, less this stack's.", "check_against_measurements": "This method missed its check: for six elements, differences between mean shifts were 0.32 V off, where 0.25 was allowed and predicting no change gives 0.44. That supports a large change's direction, and not its size. The other quantities are unchecked. No measured shift was compared for Ga. No measured shift was compared for Na.", "limits": "There is no silicon channel, gate metal or fixed charge, and the layer was put at the interface by hand. The potentials have no explicit long-range electrostatics. PET-MAD's energies favour large dipoles more than r²SCAN's do, so it probably exaggerates differences between layers. The slab's free faces can set its gap. The melt's height is fixed by an assumed volume for each oxide, which the added thickness mostly repeats.", "note": "This is one small glass. Its step scatters from glass to glass by 0.6 to 1.2 V, depending on the layer, so only the mean of many is a prediction. A state's shares are as the DFT code divides it among the atoms, and another division would give other shares.", "zero_of_the_shifts": "The blank only adds HfO₂ to HfO₂, which should shift nothing, yet its vacuum step lies 0.26 ± 0.05 V from that of the stack with no layer, for an unknown cause. So the zero of these shifts is unsure by about that much, and those from the blank were mostly more negative than the measured ones.", "threshold_shift_of_all_cells_V": {"mean": -1.174, "standard_error": 0.081, "cells": 125, "mean_from_the_stack_with_no_layer": -0.91}, "r2SCAN": {"vacuum_step_hafnia_less_silica_eV": 0.049, "slab_gap_eV": 3.77, "highest_filled_state_shares": {"Si": 0.0, "O": 0.94, "Hf": 0.05, "Na": 0.0, "Ga": 0.01}, "lowest_empty_state_shares": {"Si": 0.15, "O": 0.67, "Hf": 0.07, "Na": 0.1, "Ga": 0.02}, "threshold_shift_V": -1.522, "largest_force_left_eV_per_angstrom": 0.055, "dopants": {"Ga": {"effective_coordination_number": 4.84, "oxygen_bond_angstrom": 1.909, "share_of_its_oxygens_on_Si": 0.0, "share_of_its_oxygens_on_Hf": 1.0}, "Na": {"effective_coordination_number": 4.23, "oxygen_bond_angstrom": 2.401, "share_of_its_oxygens_on_Si": 0.56, "share_of_its_oxygens_on_Hf": 0.72}}, "Si_O_Si_bridges": 44, "oxygens_on_one_Si": 8, "O_O_bonds": 0}, "structure_from_the_learned_potentials": {"cell_angstrom": [10.5, 10.5, 28.0], "elements": "Si Si O O O O O Si O O Si O O O Si O O O Si O O Si Si O O O O Si O O O O Si O Si O Si O Si O O O O O Si O Si Si Si O O Si Si O O O O O O Si O O O O O Si O Si Si O Si O O O O Hf O Hf Hf Hf O O O O O O Hf Hf Hf O O O Hf Hf Hf O O O O O Hf O O O O Hf Hf O O Hf O Hf O O O Hf Hf O O O Hf Hf O O Hf O Hf Hf O Hf O Hf O O O O O O O O O O O O O O Na Na Na O O Na Ga Na Na O O Ga", "tags": "00011101010000001100100100011011000111101101111110000000010110110001011022212212211211211212211211212222111122221212121212111122212211111111222211111111111111", "positions_angstrom": [[7.484, 8.54, 6.112], [7.099, 0.85, 6.1], [1.597, 6.34, 5.769], [5.754, 0.409, 11.876], [5.387, 4.325, 12.034], [8.186, 9.408, 11.33], [4.735, 9.194, 8.778], [3.174, 9.13, 13.63], [6.748, 2.186, 5.234], [10.218, 0.691, 11.107], [2.865, 2.581, 6.237], [6.34, 3.605, 7.344], [8.898, 7.745, 6.158], [1.711, 3.65, 5.8], [1.023, 4.974, 6.411], [5.766, 0.5, 7.0], [3.061, 5.227, 12.738], [8.019, 4.497, 11.729], [5.43, 6.338, 5.875], [4.28, 2.982, 5.597], [6.729, 2.533, 10.587], [6.027, 9.98, 8.25], [9.657, 0.68, 7.93], [10.406, 3.179, 11.195], [5.428, 6.012, 7.49], [2.886, 7.628, 7.726], [1.308, 4.886, 8.013], [3.718, 4.028, 11.98], [1.581, 6.579, 10.285], [9.919, 5.189, 6.219], [6.711, 0.261, 9.454], [10.054, 5.35, 12.765], [6.574, 5.019, 8.127], [10.076, 2.051, 8.725], [5.82, 3.424, 5.804], [1.836, 1.782, 10.022], [5.858, 1.165, 10.496], [3.483, 2.614, 12.757], [1.62, 8.036, 11.091], [6.456, 7.503, 5.446], [4.434, 1.454, 9.787], [9.852, 5.345, 10.009], [7.07, 8.876, 7.66], [2.154, 8.234, 12.621], [6.6, 4.051, 11.032], [6.484, 5.015, 9.723], [9.678, 4.572, 11.431], [2.802, 1.741, 13.97], [9.567, 9.794, 10.635], [3.097, 2.569, 7.836], [2.08, 8.963, 5.64], [1.762, 10.338, 6.471], [2.645, 7.499, 6.122], [8.332, 1.097, 7.12], [2.472, 10.2, 7.914], [7.482, 9.965, 5.3], [10.321, 6.966, 8.17], [2.611, 8.891, 10.15], [4.007, 6.961, 5.432], [0.635, 5.921, 9.14], [4.719, 8.701, 13.286], [2.395, 1.121, 5.716], [9.462, 9.963, 9.001], [3.438, 3.789, 10.351], [0.201, 0.15, 6.8], [9.241, 6.435, 7.049], [7.943, 5.784, 7.74], [0.261, 1.938, 10.235], [3.154, 8.936, 8.648], [0.079, 8.554, 10.982], [3.196, 2.438, 9.458], [5.884, 4.93, 5.148], [5.564, 4.116, 20.836], [5.566, 7.617, 20.829], [8.091, 0.623, 21.03], [10.489, 7.682, 18.693], [8.088, 7.621, 21.027], [4.307, 0.616, 22.413], [5.442, 3.986, 18.679], [9.557, 4.119, 22.425], [2.837, 7.613, 21.02], [4.388, 2.215, 18.97], [1.093, 5.816, 19.099], [0.317, 0.629, 20.832], [1.506, 0.638, 17.046], [6.438, 7.299, 16.785], [4.309, 4.114, 22.419], [5.741, 0.709, 18.625], [3.03, 2.247, 17.422], [5.597, 2.368, 22.793], [6.697, 4.028, 17.102], [0.313, 4.117, 20.842], [9.557, 7.62, 22.414], [8.176, 5.965, 13.623], [0.398, 4.024, 18.55], [3.158, 2.362, 22.848], [1.708, 9.427, 19.174], [9.713, 1.946, 17.981], [0.349, 9.371, 22.776], [6.987, 1.017, 17.03], [1.726, 9.367, 21.309], [0.315, 7.615, 20.831], [2.841, 0.62, 21.023], [3.158, 9.364, 22.834], [1.263, 3.382, 16.807], [0.278, 0.443, 18.783], [7.838, 5.846, 16.751], [6.847, 5.19, 14.714], [8.408, 5.875, 22.847], [9.561, 0.621, 22.417], [5.568, 0.627, 20.834], [1.722, 2.367, 21.322], [3.964, 7.948, 18.008], [5.597, 9.368, 22.781], [6.388, 5.794, 19.164], [6.973, 5.869, 21.318], [0.13, 1.824, 15.857], [8.089, 4.12, 21.039], [8.84, 6.921, 18.089], [3.159, 5.87, 22.845], [5.764, 7.634, 18.609], [6.976, 9.371, 21.317], [1.593, 2.368, 19.179], [1.236, 2.167, 14.203], [6.618, 9.318, 12.719], [6.917, 2.442, 19.168], [4.306, 7.614, 22.408], [1.721, 5.864, 21.321], [8.41, 9.37, 22.845], [2.626, 9.176, 17.249], [0.348, 5.871, 22.793], [6.973, 2.371, 21.324], [3.94, 4.076, 17.392], [9.04, 6.576, 15.241], [6.529, 9.404, 19.158], [4.148, 0.211, 17.464], [1.021, 8.008, 17.05], [7.136, 7.32, 12.639], [9.558, 9.482, 18.839], [8.688, 2.416, 15.548], [8.41, 2.369, 22.852], [5.597, 5.868, 22.785], [0.349, 2.366, 22.796], [2.838, 4.116, 21.036], [9.143, 4.374, 17.684], [2.971, 8.833, 15.209], [8.039, 7.258, 10.154], [5.303, 3.639, 15.352], [10.307, 8.418, 15.3], [2.873, 0.206, 13.409], [3.565, 2.038, 15.375], [5.404, 9.12, 15.729], [8.054, 2.739, 17.458], [1.362, 4.74, 14.132], [4.932, 6.379, 13.403], [9.77, 0.017, 15.637], [7.111, 10.044, 14.422], [8.044, 0.59, 15.574]]}, "structure_after_r2SCAN": {"cell_angstrom": [10.5, 10.5, 28.0], "elements": "Si Si O O O O O Si O O Si O O O Si O O O Si O O Si Si O O O O Si O O O O Si O Si O Si O Si O O O O O Si O Si Si Si O O Si Si O O O O O O Si O O O O O Si O Si Si O Si O O O O Hf O Hf Hf Hf O O O O O O Hf Hf Hf O O O Hf Hf Hf O O O O O Hf O O O O Hf Hf O O Hf O Hf O O O Hf Hf O O O Hf Hf O O Hf O Hf Hf O Hf O Hf O O O O O O O O O O O O O O Na Na Na O O Na Ga Na Na O O Ga", "tags": "00011101010000001100100100011011000111101101111110000000010110110001011022212212211211211212211211212222111122221212121212111122212211111111222211111111111111", "positions_angstrom": [[7.484, 8.54, 6.112], [7.099, 0.85, 6.1], [1.597, 6.34, 5.769], [5.784, 0.359, 11.862], [5.385, 4.264, 11.984], [8.166, 9.302, 11.195], [4.735, 9.194, 8.778], [3.212, 8.936, 13.429], [6.748, 2.186, 5.234], [10.207, 0.61, 11.064], [2.865, 2.581, 6.237], [6.34, 3.605, 7.344], [8.898, 7.745, 6.158], [1.711, 3.65, 5.8], [1.023, 4.974, 6.411], [5.766, 0.5, 7.0], [3.053, 5.043, 12.805], [8.062, 4.404, 11.678], [5.43, 6.338, 5.875], [4.28, 2.982, 5.597], [6.749, 2.492, 10.558], [6.027, 9.98, 8.25], [9.657, 0.68, 7.93], [10.458, 3.108, 11.189], [5.428, 6.012, 7.49], [2.886, 7.628, 7.726], [1.308, 4.886, 8.013], [3.723, 3.927, 11.944], [1.594, 6.505, 10.242], [9.919, 5.189, 6.219], [6.724, 0.251, 9.442], [10.11, 5.276, 12.723], [6.574, 5.019, 8.127], [10.076, 2.051, 8.725], [5.82, 3.424, 5.804], [1.849, 1.702, 9.993], [5.864, 1.135, 10.497], [3.562, 2.433, 12.567], [1.593, 7.952, 11.028], [6.456, 7.503, 5.446], [4.45, 1.435, 9.766], [9.853, 5.271, 9.976], [7.07, 8.876, 7.66], [2.088, 8.055, 12.556], [6.619, 4.003, 11.012], [6.502, 4.99, 9.717], [9.72, 4.493, 11.406], [2.847, 1.521, 13.731], [9.558, 9.719, 10.562], [3.097, 2.569, 7.836], [2.08, 8.963, 5.64], [1.762, 10.338, 6.471], [2.645, 7.499, 6.122], [8.332, 1.097, 7.12], [2.472, 10.2, 7.914], [7.482, 9.965, 5.3], [10.321, 6.966, 8.17], [2.594, 8.848, 10.136], [4.007, 6.961, 5.432], [0.615, 5.888, 9.123], [4.705, 8.464, 12.981], [2.395, 1.121, 5.716], [9.472, 9.928, 8.941], [3.408, 3.776, 10.309], [0.201, 0.15, 6.8], [9.241, 6.435, 7.049], [7.943, 5.784, 7.74], [0.279, 1.868, 10.228], [3.154, 8.936, 8.648], [0.061, 8.471, 10.892], [3.198, 2.402, 9.452], [5.884, 4.93, 5.148], [5.603, 3.795, 20.545], [5.605, 7.295, 20.538], [8.13, 0.302, 20.739], [10.552, 7.369, 18.408], [8.127, 7.3, 20.736], [4.346, 0.295, 22.122], [5.471, 3.672, 18.4], [9.596, 3.797, 22.134], [2.876, 7.292, 20.729], [4.431, 1.908, 18.695], [1.157, 5.497, 18.801], [0.356, 0.308, 20.541], [1.532, 0.336, 16.757], [6.473, 7.053, 16.543], [4.348, 3.793, 22.128], [5.785, 0.399, 18.358], [3.062, 1.946, 17.173], [5.636, 2.047, 22.502], [6.714, 3.692, 16.821], [0.352, 3.795, 20.551], [9.596, 7.298, 22.123], [8.19, 5.83, 13.531], [0.432, 3.725, 18.283], [3.197, 2.041, 22.557], [1.74, 9.116, 18.892], [9.744, 1.609, 17.665], [0.388, 9.05, 22.485], [7.04, 0.697, 16.762], [1.765, 9.046, 21.018], [0.354, 7.294, 20.541], [2.88, 0.298, 20.732], [3.198, 9.043, 22.543], [1.282, 3.101, 16.516], [0.307, 0.135, 18.502], [7.841, 5.561, 16.617], [6.851, 4.972, 14.519], [8.447, 5.553, 22.556], [9.6, 0.299, 22.126], [5.607, 0.305, 20.543], [1.76, 2.045, 21.031], [3.968, 7.612, 17.749], [5.636, 9.046, 22.49], [6.446, 5.479, 18.83], [7.012, 5.548, 21.028], [0.175, 1.52, 15.57], [8.128, 3.798, 20.748], [8.885, 6.568, 17.951], [3.198, 5.548, 22.554], [5.765, 7.334, 18.356], [7.015, 9.05, 21.026], [1.63, 2.062, 18.884], [1.281, 1.924, 13.929], [6.589, 9.137, 12.539], [6.961, 2.127, 18.884], [4.345, 7.292, 22.118], [1.76, 5.542, 21.03], [8.449, 9.049, 22.554], [2.661, 8.873, 17.013], [0.387, 5.55, 22.502], [7.012, 2.049, 21.033], [3.962, 3.776, 17.126], [9.063, 6.354, 15.162], [6.556, 9.092, 18.869], [4.189, -0.101, 17.212], [1.085, 7.678, 16.749], [7.181, 7.165, 12.48], [9.608, 9.166, 18.496], [8.734, 2.116, 15.268], [8.448, 2.048, 22.562], [5.636, 5.547, 22.494], [0.388, 2.045, 22.505], [2.877, 3.794, 20.745], [9.159, 4.045, 17.454], [3.087, 8.628, 14.997], [8.063, 7.096, 10.245], [5.353, 3.33, 15.068], [10.459, 8.124, 14.944], [2.929, 0.0, 13.145], [3.61, 1.757, 15.136], [5.447, 8.931, 15.592], [8.083, 2.425, 17.18], [1.381, 4.564, 14.259], [4.949, 6.18, 13.508], [9.841, -0.288, 15.247], [7.113, 9.734, 14.251], [8.118, 0.289, 15.324]]}, "run_times": ["melt and quench of 2 cells with the learned potential PET-MAD, 64 runs (158 atoms): 2,685 to 6,241 s each on 4 vCPUs (AMD EPYC, Intel Xeon).", "r²SCAN relaxation, 125 runs (158 atoms): 138 to 780 s each on 16 vCPUs (AMD EPYC, Intel Xeon).", "HSE06 single point, 4 runs (158 atoms): 514 to 1,085 s each on 16 vCPUs (AMD EPYC, Intel Xeon)."]}